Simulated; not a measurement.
{"formula": "C14H14IMnO6", "space_group": "P2_1", "property": "relaxed structure and formation energy", "method": {"name": "r²SCAN+rVV10", "program": "dft", "known_error": "On molecular and organic crystals with hydrogen in our tests, none with a Hubbard U, it put 14 formation energies 0.1 eV per atom below their measured enthalpies, and made volumes 5% too small, on average. Its competing phases and elements may have used any of our builds. Put on one zero, their energies agreed within 0.13 meV per atom in nine of ten, but about one magnetic run in fifty ended in another state."}, "notes": ["The values with spin–orbit coupling rest on a further run, with no atom moved. All the others leave it out.", "The hull is built from a list of measured and predicted phases of these elements, in the same method. Most of those were relaxed by a learned potential and then loosely by DFT, which in a few left the potential's cell as it was.", "In our tests the cohesive energies of 22 transition metals missed by 0.4 eV per atom on average, and a compound carries its elements' errors in proportion.", "The formation energy leaves out zero-point energy, which matters with so much hydrogen.", "The cohesive energy is relative to free atoms, and not to free molecules.", "An organic compound can lie far above the hull and still keep, since its bonds change only over high barriers.", "The groups are judged by their atoms' distances, and leave out bonds to metals.", "A label such as H1 counts that element's sites, in the structure's order.", "Our list of phases has no other structure of this formula, so none was compared.", "In a crystal of molecules, the gap in r²SCAN+rVV10 was typically 35 to 45% narrower than by G₀W₀ in our tests."], "values": {"formation_energy_eV_per_atom": -0.31, "energy_above_hull_meV_per_atom": 298, "cohesive_energy_eV_per_atom": 4.83, "band_gap_eV": 3.75, "gap_is_direct": true, "least_direct_gap_eV": 3.75, "density_g_per_cm3": 1.98, "volume_Å3_per_atom": 10.72, "magnetic_order": "none", "formation_energy_with_spin_orbit_eV_per_atom": -0.31, "band_gap_with_spin_orbit_eV": 3.71, "least_direct_gap_with_spin_orbit_eV": 3.71, "covalent_groups_of_non_metals_per_formula_unit": {"C11H14IO3": 1, "CO": 3}, "dimensions_of_bonding": 0, "is_polar": true, "nearest_neighbours_Å": {"H–C": 1.08, "C–O": 1.15, "C–C": 1.41, "Mn–C": 1.77, "C–I": 2.08}, "neighbours": {"Mn": "8 C (3 at 1.77 and 5 at 2.14 Å)", "H1, H2, H3, H4, H5, H6, H7, H8, H9, H10, H11, H12, H13 and H14": "1 C at 1.08 to 1.11 Å", "C1, C2 and C6": "1 O at 1.15 to 1.16 Å and 1 Mn at 1.77 Å (O–C–Mn 178 to 179°)", "C3": "3 H (1 at 1.09 and 2 at 1.10 Å) and 1 O at 1.41 Å", "C4, C8 and C11": "1 H at 1.08 Å, 2 C at 1.41 to 1.43 Å (C–C–C 108 to 109°) and 1 Mn at 2.14 Å", "C5": "2 C at 1.41 and 1.43 Å (109° apart), 1 I at 2.08 Å and 1 Mn at 2.14 Å", "C7 and C14": "2 H at 1.09 to 1.10 Å (108 to 109° apart), 1 O at 1.41 to 1.44 Å and 1 C at 1.51 to 1.52 Å (O–C–C 111°)", "C9": "3 C (1 at 1.42, 1 at 1.43 and 1 at 1.49 Å) and 1 Mn at 2.14 Å", "C10": "1 H at 1.11 Å, 2 O at 1.41 Å and 1 C at 1.49 Å", "C12": "2 H at 1.09 and 1.10 Å (108° apart) and 2 C at 1.52 Å (C–C–C 110°)", "C13": "1 H at 1.10 Å, 1 O at 1.44 Å and 2 C at 1.51 and 1.52 Å", "O1, O2 and O3": "1 C at 1.15 to 1.16 Å", "O4, O5 and O6": "2 C at 1.41 to 1.44 Å (109 to 112° apart)", "I": "1 C at 2.08 Å"}, "lowest_mixture_of_other_formulas": [{"formula": "C", "share_of_atoms": 0.365}, {"formula": "H2O", "space_group": "R-3", "share_of_atoms": 0.333, "formation_energy_eV_per_atom": -1.067, "structure_is_from": "the Materials Project"}, {"formula": "MnI2·2H2O", "space_group": "C2/m", "share_of_atoms": 0.125, "formation_energy_eV_per_atom": -0.988, "structure_is_from": "our own calculations"}, {"formula": "CH4", "space_group": "I-43m", "share_of_atoms": 0.121, "formation_energy_eV_per_atom": -0.258, "structure_is_from": "the Materials Project"}, {"formula": "MnO(OH)", "space_group": "P2_1/c", "share_of_atoms": 0.056, "formation_energy_eV_per_atom": -1.754, "structure_is_from": "the Materials Project"}], "energy_above_that_mixture_meV_per_atom": 298}, "structure": {"cell": {"a": 11.054, "b": 6.442, "c": 11.508, "beta": 109.58}, "sites": [["Mn", "2a", 0.1985, -0.0021, 0.3966], ["H", "2a", 0.1505, 0.3796, 0.9042], ["H", "2a", 0.1604, 0.2709, 0.765], ["H", "2a", 0.1661, 0.5599, 0.3387], ["H", "2a", 0.2278, 0.1365, 0.9076], ["H", "2a", 0.2569, 0.5782, 0.7365], ["H", "2a", 0.2695, 0.6898, 0.8815], ["H", "2a", 0.3154, 0.149, 0.1402], ["H", "2a", 0.3546, 0.6739, 0.5485], ["H", "2a", 0.3503, 0.9048, 0.7073], ["H", "2a", 0.3712, 0.492, 0.1342], ["H", "2a", 0.4078, 1.0036, 0.8592], ["H", "2a", 0.4618, 0.6168, 0.2742], ["H", "2a", 0.4757, 1.002, 0.4959], ["H", "2a", 0.4895, 0.1747, 0.0595], ["C", "2a", 0.0858, 0.9157, 0.4662], ["C", "2a", 0.0847, 0.1587, 0.2901], ["C", "2a", 0.2112, 0.2893, 0.8645], ["C", "2a", 0.2325, 0.6868, 0.3492], ["C", "2a", 0.2368, 0.823, 0.2543], ["C", "2a", 0.2502, 0.2002, 0.5061], ["C", "2a", 0.3171, 0.586, 0.8343], ["C", "2a", 0.3318, 0.7475, 0.4595], ["C", "2a", 0.3367, 0.9727, 0.3045], ["C", "2a", 0.3845, 0.1292, 0.2345], ["C", "2a", 0.3957, 0.9211, 0.4314], ["C", "2a", 0.4302, 0.8981, 0.7949], ["C", "2a", 0.4456, 0.6769, 0.8442], ["C", "2a", 0.4472, 0.4706, 0.2238], ["O", "2a", 0.0117, 0.2638, 0.2189], ["O", "2a", 0.0144, 0.8631, 0.5139], ["O", "2a", 0.2861, 0.3275, 0.5799], ["O", "2a", 0.3319, 0.3855, 0.8871], ["O", "2a", 0.4037, 0.3226, 0.2948], ["O", "2a", 0.4995, 0.5481, 0.7718], ["I", "2a", 0.1256, 0.7923, 0.0696]], "relaxed_in": "r²SCAN+rVV10", "before_relaxation": {"source": "a measured one from the Crystallography Open Database", "space_group": "P2_1", "cell": {"a": 11.167, "b": 6.579, "c": 11.698, "beta": 109.23}, "sites": [["Mn", "2a", 0.1998, 0, 0.3923], ["H", "2a", 0.1613, 0.376, 0.9006], ["H", "2a", 0.1724, 0.2785, 0.7792], ["H", "2a", 0.1732, 0.5891, 0.3364], ["H", "2a", 0.2279, 0.1595, 0.905], ["H", "2a", 0.2647, 0.5733, 0.7461], ["H", "2a", 0.2728, 0.6774, 0.8724], ["H", "2a", 0.3239, 0.1415, 0.1507], ["H", "2a", 0.3489, 0.6871, 0.5307], ["H", "2a", 0.3594, 0.8977, 0.7155], ["H", "2a", 0.3817, 0.4806, 0.1447], ["H", "2a", 0.4088, 0.9829, 0.8515], ["H", "2a", 0.4623, 0.5945, 0.2669], ["H", "2a", 0.4649, 0.9892, 0.4829], ["H", "2a", 0.5, 0.1753, 0.0717], ["C", "2a", 0.0869, 0.919, 0.4617], ["C", "2a", 0.0877, 0.162, 0.2884], ["C", "2a", 0.2145, 0.2938, 0.8666], ["C", "2a", 0.2324, 0.6965, 0.3451], ["C", "2a", 0.2387, 0.8287, 0.2529], ["C", "2a", 0.2515, 0.2035, 0.5013], ["C", "2a", 0.3173, 0.5859, 0.8324], ["C", "2a", 0.3303, 0.7516, 0.4542], ["C", "2a", 0.3387, 0.9728, 0.3033], ["C", "2a", 0.3862, 0.1264, 0.2342], ["C", "2a", 0.3949, 0.9211, 0.4269], ["C", "2a", 0.4298, 0.8914, 0.7936], ["C", "2a", 0.4441, 0.6755, 0.8417], ["C", "2a", 0.448, 0.4618, 0.2245], ["O", "2a", 0.0156, 0.2671, 0.2194], ["O", "2a", 0.0157, 0.8663, 0.5083], ["O", "2a", 0.2857, 0.3281, 0.5707], ["O", "2a", 0.3328, 0.391, 0.8883], ["O", "2a", 0.4051, 0.3163, 0.2942], ["O", "2a", 0.4989, 0.5475, 0.772], ["I", "2a", 0.1275, 0.8034, 0.0707]]}}, "measured": ["Measured at 173 K: a = 11.167 Å, b = 6.579 Å, c = 11.698 Å and β = 109.23° (Ferber et al., Organometallics, 2006; COD 4074144). The relaxed volume is 4.8% smaller. In the measured cell, the relaxed fractional coordinates put every atom but H within 0.11 Å of its measured place, and every H within 0.22 Å. A measured place of H is often rough, above all where it was found with X-rays, which hardly see H and put it too near the atom that it is bonded to. One C atom's nearest O in the measured crystal lies at 1.13 Å, and in the relaxed one those two lie 1.15 Å apart. Either the calculation or the measurement may be at fault, since published coordinates are often much less sure than the cell."], "notes_on_the_results": {"notes": ["DFT reaches this structure both by itself and after a learned potential has taken the relaxation's first steps. No distortion of lower symmetry was looked for, except any that an order of spins or orbitals brings, so the crystal may be unstable against one.", "The strongest bonds, judged by their lengths, form separate MnH₁₄C₁₄O₆I groups, and the shortest contact between those is H–H at 2.37 Å. Between atoms other than H it is O–O at 3.00 Å.", "The formation energy is relative to antiferromagnetic δ-Mn (lower in r²SCAN+rVV10 than its usual form), H₂ molecules, graphite, O₂ molecules and solid I₂.", "No moments survive from a start with parallel spins.", "The band gap is direct, at the zone-boundary point k = (0.5, 0, −0.5). Here k is in the reciprocal axes of the conventional cell."]}, "run_times": {"relaxation_and_ground_state": ["The learned potential PET-OMat, first guess at the structure, which DFT may not use (72 atoms): 41 s on 4 vCPUs (AMD EPYC).", "r²SCAN+rVV10 single point, 3 runs (72 atoms, 12 k-points): from 14 s (spin-polarised) to 26 s on 16 vCPUs, summing to 56 s.", "r²SCAN+rVV10 relaxation, 4 runs (72 atoms): from 9 s (12 k-points, 2 steps) to 65 s (12 k-points, 12 steps) on 16 vCPUs, summing to 2.7 min.", "r²SCAN+rVV10 single point with band energies, 2 runs (72 atoms, 12 k-points): 59 s (bands at 32 k-points) and 63 s (bands at 48 k-points) on 16 vCPUs (Intel Xeon).", "r²SCAN+rVV10+SOC single point with band energies (72 atoms, 12 k-points, bands at 12 k-points): 1.8 min on 16 vCPUs (Intel Xeon).", "Together these used 2.0 vCPU-hours."]}}